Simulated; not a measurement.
{"formula": "LaBi2O4At", "space_group": "P4/mmm", "property": "relaxed structure and formation energy", "method": {"name": "r²SCAN", "program": "dft", "known_error": "On oxides and halides in our tests, it missed measured formation enthalpies by 0.07 eV per atom and volumes by 1% on average."}, "notes": ["A learned potential took the relaxation's first steps, and DFT finished it. No distortion of lower symmetry was looked for, except any that an order of spins or orbitals brings, so the crystal may be unstable against one.", "The values with spin–orbit coupling rest on a further run, with no atom moved. All the others leave it out. In our tests on four compounds of Pb, formation energies lay 0.12 eV per atom below measured enthalpies on average without the coupling, and 0.03 below with it.", "The hull is built from a list of measured and predicted phases of these elements, in the same method. Most of those were relaxed by a learned potential and then loosely by DFT, which in a few left the potential's cell as it was.", "Our list of phases has no other structure of this formula, so none was compared.", "Nearly all the compounds of At from which the hull is built are copies of like elements' compounds, so a missing competing phase is likelier than usual.", "Spin–orbit coupling, left out unless a result names it, is strong in At. In our r²SCAN tests it raised four astatides' formation energies by 0.2 eV per At atom, lowered KAtF₄'s by as much, and narrowed the astatides' gaps by up to 0.9 eV.", "Astatine has no stable isotope, so this crystal is radioactive.", "Its two gaps alone don't show whether spin–orbit coupling has inverted the bands.", "With spin–orbit coupling a gap in r²SCAN is usually too narrow, unless the bands are inverted, so it needn't be nearer the real one than the gap without."], "values": {"formation_energy_eV_per_atom": -2.005, "energy_above_hull_meV_per_atom": 0, "band_gap_eV": 0.84, "gap_is_direct": false, "least_direct_gap_eV": 1.34, "density_g_per_cm3": 8.57, "volume_Å3_per_atom": 20.11, "magnetic_order": "none", "formation_energy_with_spin_orbit_eV_per_atom": -1.875, "band_gap_with_spin_orbit_eV": 0.28, "least_direct_gap_with_spin_orbit_eV": 0.28, "dimensions_of_bonding": 3, "is_polar": false, "nearest_neighbours_Å": {"Bi–O": 2.26, "La–O": 2.51, "Bi–At": 3.74}, "neighbours": {"La": "8 O at 2.51 Å [LaO₈ cube]", "Bi": "4 O at 2.26 Å and 4 At at 3.74 Å", "O": "2 Bi at 2.26 Å (125° apart) and 2 La at 2.51 Å", "At": "8 Bi at 3.74 Å"}, "shortest_distances_of_other_pairs_Å": {"La–Bi": 3.82}, "lowest_mixture_of_other_formulas": [{"formula": "La3Bi5O12", "space_group": "I-43m", "share_of_atoms": 0.455, "formation_energy_eV_per_atom": -2.251, "structure_is_by_analogy": true}, {"formula": "Bi4O5At2", "space_group": "P2_1", "share_of_atoms": 0.375, "formation_energy_eV_per_atom": -1.138, "structure_is_by_analogy": true}, {"formula": "LaOAt", "space_group": "P4/nmm", "share_of_atoms": 0.171, "formation_energy_eV_per_atom": -2.943, "structure_is_by_analogy": true}], "energy_above_that_mixture_meV_per_atom": -53}, "structure": {"cell": {"a": 4.023, "c": 9.943}, "sites": [["La", "1a", 0, 0, 0], ["Bi", "2h", 0.5, 0.5, 0.2558], ["O", "4i", 0, 0.5, 0.1511], ["At", "1b", 0, 0, 0.5]], "relaxed_in": "r²SCAN", "before_relaxation": {"source": "a guess, made by putting other elements into another crystal's structure, with its cell estimated from like compounds, by learned potentials and a fit to DFT's volumes", "space_group": "P4/mmm", "cell": {"a": 4.06, "c": 9.902}, "sites": [["La", "1a", 0, 0, 0], ["Bi", "2h", 0.5, 0.5, 0.2535], ["O", "4i", 0, 0.5, 0.1497], ["At", "1b", 0, 0, 0.5]]}}, "notes_on_the_results": {"notes": ["Through its 8 O, La shares edges with 4 La and 8 Bi. Through its 4 O, Bi shares edges with 4 La, and corners with 4 Bi (Bi–O–Bi 125°). That count leaves out At.", "The formation energy is relative to double hcp La, rhombohedral Bi, O₂ molecules and solid At₂ (a calculated form, as the solid has never been made).", "The relaxed crystal is itself among the listed phases, one built by analogy with a form of LaBi₂O₄I.", "No moments survive from a start with parallel spins.", "The band gap is indirect, from X to Γ. The least direct gap lies at Γ.", "At its size, the gap in r²SCAN is typically 20 to 40% too narrow, by our tests, and can be under half the real one."]}, "run_times": {"relaxation_and_ground_state": ["The learned potential PET-MAD, first guess at the structure, which DFT may not use (8 atoms): 6 s on 4 vCPUs (AMD EPYC).", "r²SCAN single point, 3 runs (8 atoms): from 7 s (72 k-points) to 14 s (64 k-points, spin-polarised) on 4 vCPUs, summing to 32 s.", "r²SCAN relaxation, 2 runs (8 atoms): 19 s (256 k-points, 2 steps) and 47 s (100 k-points, 9 steps) on 4 vCPUs.", "r²SCAN single point with band energies, 3 runs (8 atoms, 128 k-points): from 9 s (bands at 38 k-points) to 17 s (bands at 102 k-points) on 4 vCPUs, summing to 35 s.", "r²SCAN+SOC single point with band energies (8 atoms, 72 k-points, bands at 12 k-points): 54 s on 4 vCPUs (AMD EPYC).", "r²SCAN+SOC single point with band energies (8 atoms, 72 k-points, with a search for the band edges over many further k-points): 58 s on 16 vCPUs (Intel Xeon).", "Together these used 28 vCPU-minutes."]}}